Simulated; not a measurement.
{"formula": "Fe2TeO6", "space_group": "P4_2/mnm", "property": "vacancy", "of": {"defect": "O vacancy", "site": ["O", "8j", 0.3077, 0.3077, 0.3396], "charge": 0}, "method": {"name": "r²SCAN+U (U = 2.5 eV on Fe) supercell, relaxed in a fixed cell", "program": "dft", "known_error": ""}, "notes": ["It is in an antiferromagnetic supercell of 90 atoms that repeats every 10.2 Å.", "With a U, the energy of elemental O has a shift that is fitted to measured formation enthalpies.", "In the compound the chemical potential of O is at most its element's, and wherever it is lower, the vacancy costs less by as much.", "Only the neutral defect was calculated, though in a crystal with a gap a charged one may cost less.", "An element's sites are numbered in the order in which the structure lists them.", "The values leave out spin–orbit coupling.", "The remaining notes are on the crystal's structure and ground state.", "In our tests on oxides, the gap in r²SCAN with a U missed measured ones by 0.5 eV on average, and was about as often too wide as too narrow.", "r²SCAN+U can choose the wrong magnetic order, or give one to a crystal that really has none."], "caution": "Some of these results are doubtful; see the notes after them.", "structure": {"cell": {"a": 4.618, "c": 9.126}, "sites": [["Fe", "4e", 0, 0, 0.3348], ["Te", "2a", 0, 0, 0], ["O", "4f", 0.2961, 0.2961, 0], ["O", "8j", 0.3077, 0.3077, 0.3396]], "relaxed_in": "r²SCAN+U (U = 2.5 eV on Fe)", "starting_structure": "a measured one from the Crystallography Open Database"}, "values": {"formation_energy_with_its_atom_put_in_its_element_eV": 2.9, "element_as": "O₂'s fitted energy", "change_of_net_moment_muB": 0.0}, "ground_state": {"method": "r²SCAN+U", "program": "dft", "energy_above_hull_meV_per_atom": 0, "magnetic_order": "antiferromagnetic"}, "notes_on_the_results": {"notes": ["Of the sites that DFT relaxed, the cheapest is O2.", "Relaxing moves the nearest atoms: 1 Te by 0.15 Å inwards; 2 Fe by 0.22 Å outwards.", "The crystal's gap in r²SCAN+U is 2.25 eV, and the vacancy leaves 2.0 electrons in it, about 0.6 eV above the valence band.", "Taken as a simple anion's, the vacancy frees two electrons. A U can hold them on single atoms, so relaxations were started with them on chosen atoms, and with none chosen. In the lowest, no single atom with a U takes up much of them. Every start ended in that state. Other placements may be lower.", "A learned potential (PET-OMat) gave DFT its first guesses, and found no other low minimum by pushing the atoms around this vacancy. Also relaxed: O1, 0.27 eV higher (its largest move is Fe's 0.22 Å and its highest filled level lies about 0.6 eV above the valence band)."]}, "run_times": {"this_property": ["The learned potential PET-OMat, relaxations of a supercell with a vacancy (89 atoms, 2 defect positions): 98 s on 16 vCPUs (AMD EPYC).", "r²SCAN+U relaxation in a fixed cell, 7 runs (8 k-points, spin-polarised): from 72 s to 2.5 min (both of those: 89 atoms, 6 steps) on 16 vCPUs (AMD EPYC), summing to 13 min.", "r²SCAN+U single point, 2 runs (18 atoms, spin-polarised): 17 s (40 k-points) and 34 s (90 k-points) on 4 vCPUs (AMD EPYC).", "r²SCAN+U single point (89 atoms, 18 k-points, spin-polarised): 2.2 min on 16 vCPUs (AMD EPYC).", "Together these used 4.4 vCPU-hours.", "Its runs, timed or not, include those on the perfect crystal, but not any shared ones behind its element's energy."]}}